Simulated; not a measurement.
{"formula": "TiSeS", "space_group": "P2_1/m", "property": "relaxed structure and formation energy", "method": {"name": "r²SCAN+rVV10", "program": "dft", "known_error": "On layered crystals in our tests, it missed measured formation enthalpies by 0.08 eV per atom and volumes by 1.9% on average. Its competing phases and elements may have used any of our builds. Put on one zero, their energies agreed within 0.13 meV per atom in nine of ten, but about one magnetic run in fifty ended in another state."}, "notes": ["A learned potential took the relaxation's first steps, and DFT finished it. No distortion of lower symmetry was looked for, except any that an order of spins or orbitals brings, so the crystal may be unstable against one.", "The hull is built from a list of measured and predicted phases of these elements, in the same method. Most of those were relaxed by a learned potential and then loosely by DFT, which in a few left the potential's cell as it was.", "In our tests the cohesive energies of 22 transition metals missed by 0.4 eV per atom on average, and a compound carries its elements' errors in proportion.", "The states at the Fermi level are averaged over about 0.1 eV.", "The formation energy is relative to ω-Ti (lower in r²SCAN+rVV10 than its usual form), trigonal Se and orthorhombic S₈."], "values": {"formation_energy_eV_per_atom": -1.41, "energy_above_hull_meV_per_atom": 1, "cohesive_energy_eV_per_atom": 4.97, "band_gap_eV": 0.0, "states_at_fermi_level_per_eV_per_atom": 0.08, "unenhanced_sommerfeld_coefficient_mJ_per_K2_per_mol_of_atoms": 0.19, "density_g_per_cm3": 4.22, "volume_Å3_per_atom": 20.82, "magnetic_order": "none", "dimensions_of_bonding": 2, "is_polar": false, "nearest_neighbours_Å": {"Ti–S": 2.41, "Ti–Se": 2.54}, "neighbours": {"Ti": "3 S (2 at 2.41 and 1 at 2.42 Å) and 3 Se (1 at 2.54 and 2 at 2.56 Å) [TiS₃Se₃ octahedron, angles 85 to 92°]", "Se": "3 Ti (1 at 2.54 and 2 at 2.56 Å)", "S": "3 Ti (2 at 2.41 and 1 at 2.42 Å)"}, "shortest_distances_of_other_pairs_Å": {"Ti–Ti": 3.4}, "lowest_mixture_of_other_formulas": [{"formula": "Ti3Se2S4", "space_group": "P3m1", "share_of_atoms": 0.75, "formation_energy_eV_per_atom": -1.446, "structure_is_from": "the Materials Project"}, {"formula": "TiSe2", "space_group": "P-3m1", "share_of_atoms": 0.25, "formation_energy_eV_per_atom": -1.304, "structure_is_from": "the Materials Project"}], "energy_above_that_mixture_meV_per_atom": 1}, "structure": {"cell": {"a": 6.021, "b": 3.475, "c": 5.972, "beta": 90.84}, "sites": [["Ti", "2e", 0.243, 0.25, 0.0041], ["Se", "2e", 0.5865, 0.25, 0.2573], ["S", "2e", 0.9126, 0.25, 0.7672]], "relaxed_in": "r²SCAN+rVV10", "before_relaxation": {"source": "a calculated one from the Open Quantum Materials Database", "space_group": "P2_1/m", "cell": {"a": 6.005, "b": 3.455, "c": 6.489, "beta": 90.7}, "sites": [["Ti", "2e", 0.2424, 0.25, 0.0019], ["Se", "2e", 0.5839, 0.25, 0.2421], ["S", "2e", 0.912, 0.25, 0.7839]]}}, "notes_on_the_results": {"notes": ["Through its 3 Se and 3 S, Ti shares edges with 6 Ti.", "The strongest bonds, judged by their lengths, form layers, and the shortest contact between those is Se–Se at 3.55 Å.", "Another structure of this formula, one from the Materials Project in space group P3m1, lies 4 meV per atom below the crystal, which counts as a tie, and has nearly the same volume.", "No lower state came from starting with parallel spins.", "It has no gap, as the valence and conduction bands overlap, by at least 0.24 eV."]}, "run_times": {"relaxation_and_ground_state": ["The learned potential PET-MAD, first guess at the structure, which DFT may not use (6 atoms): 11 s on 4 vCPUs (Intel Xeon).", "r²SCAN+rVV10 single point, 4 runs (6 atoms): from 9 s (72 k-points, spin-polarised) to 24 s (240 k-points, spin-polarised, light settings) on 4 vCPUs, summing to 65 s.", "r²SCAN+rVV10 relaxation, 2 runs (6 atoms): 14 s (672 k-points, 4 steps) and 18 s (288 k-points, 8 steps) on 16 vCPUs (Intel Xeon).", "r²SCAN+rVV10 single point with band energies, 2 runs (6 atoms, 350 k-points): 13 s (bands at 487 k-points) and 13 s (bands at 1,631 k-points) on 16 vCPUs.", "r²SCAN+rVV10 single point with band energies (6 atoms, 350 k-points, bands at 14 k-points): 31 s on 4 vCPUs (Intel Xeon).", "Together these used 23 vCPU-minutes."]}}